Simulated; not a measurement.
{"formula": "V6CoPt", "space_group": "Pm-3", "property": "orbital make-up of the electronic states", "method": {"name": "r²SCAN, with Löwdin's projections of the states", "program": "our DFT code", "known_error": "In our tests on 61 crystals, our DFT code and VASP agreed within 0.05 eV on a centre and 1 point on a share nine times in ten, but another choice of orbitals often changes a share by 10 to 60% of itself, and typically moves a centre by 0.1 eV, or by 0.3 for an early metal's d and 0.7 for a metal's p."}, "notes": ["Our DFT code projects the states on free atoms' orbitals, made orthogonal by Löwdin's method, and our own script averages over energy, so counts and shares are approximate.", "A shell's centre is the mean energy of the middle 80% of its filled states, over all its element's atoms, and its marks are the means around their 10% and 90% points. Its count includes its share of the bonds, so a formally empty shell has one too.", "Energies are from the Fermi level, and states are counted down to −12 eV, or −17 for V 3d. A shell may have gaps between its marks, so its centre is a mean and needn't be a level. Weight in a distant band can pull a mark far out, and the centre too.", "Densities of states are of both spins, and are converged to about 5%, except beside narrow peaks and in dips. Those at the Fermi level are averaged over about 0.1 eV, so beside a steep edge they take in its tail.", "The rest of the states lies in shells that aren't named, such as most elements' outer s, or in no orbital, as between the atoms. Most metals' empty p shells aren't projected on, so their neighbours' counts and shares take in part of that weight.", "These states are calculated without spin–orbit coupling, which would split Pt 5d.", "The remaining notes are on the crystal's structure and ground state.", "r²SCAN puts the magnetic metals Cr, Fe and Co too low in energy beside many of their compounds, so one that has been made can seem unstable, most of all where that element is among its competing phases.", "r²SCAN can give a metal moments that are too large, or that the real one lacks, and can choose the wrong order."], "caution": "The crystal's structure or ground state is in some doubt; see the notes after the results.", "values": {"filled_shells": {"V 3d": {"electrons_per_atom": 4.0, "centre_eV": -1.87, "lower_mark_eV": -4.4, "upper_mark_eV": -0.6}, "Co 3d": {"electrons_per_atom": 7.8, "centre_eV": -2.43, "lower_mark_eV": -3.5, "upper_mark_eV": -0.9}, "Pt 5d": {"electrons_per_atom": 8.7, "centre_eV": -5.18, "lower_mark_eV": -5.7, "upper_mark_eV": -3.2}}, "states_at_the_fermi_level_per_eV_per_atom": 0.87, "mean_states_per_eV_per_atom_in_ranges_from_the_fermi_level": {"−1.5 to 0 eV": 1.1, "−0.3 to 0 eV": 0.61, "0 to 0.3 eV": 1.4, "0 to 1.5 eV": 1.13}, "shares_at_the_fermi_level_percent": {"V 3d": 79, "Co 3d": 11, "Pt 5d": 3, "the rest": 7}, "states_at_the_fermi_level_per_eV_per_atom_of_its_element": {"V 3d": 0.91, "Co 3d": 0.74, "Pt 5d": 0.24}}, "structure": {"cell": {"a": 4.71}, "sites": [["V", "6f", 0.244, 0, 0.5], ["Co", "1a", 0, 0, 0], ["Pt", "1b", 0.5, 0.5, 0.5]], "relaxed_in": "r²SCAN", "starting_structure": "a calculated one from the Open Quantum Materials Database"}, "ground_state": {"method": "r²SCAN", "program": "our DFT code", "energy_above_hull_meV_per_atom": 20, "magnetic_order": "ferromagnetic", "kind_of_order_is_decided_in_this_method": false}, "notes_on_the_results": {"notes": ["Within 1.5 eV of the Fermi level the density of states, per eV and atom and averaged over about 0.1 eV, is highest (1.87) at the lower end of that range. Within 1.5 eV of the Fermi level it is lowest (0.57) at −0.20 eV.", "The remaining notes are on the crystal's structure and ground state.", "The magnetic order is undecided, since the lowest states are too close to rank with confidence."]}, "run_times": {"this_property": ["Our DFT code, r²SCAN single point with density of states (8 atoms, 8×8×8 k-mesh, 14×14×14 k-mesh for the density of states, spin-polarised): 32 s on 16 vCPUs (AMD EPYC)."]}}